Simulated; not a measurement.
{"formula": "AlP", "space_group": "F-43m", "property": "relaxed structure and ground state", "method": {"name": "r²SCAN0", "program": "dft", "in_general": "The crystal is relaxed with density functional theory in a plane-wave PAW code, using r²SCAN0, a hybrid of r²SCAN with a quarter of exact exchange, with spin. DFT starts from a learned potential's guess (PET-MAD or PET-OMat) where that lies near the starting structure, and from the starting structure too where the guess goes far. A few collinear magnetic orders are tried wherever a moment survives, and the relaxation keeps the starting symmetry unless such an order lowers it. All this is at 0 K, for perfectly ordered crystals, without zero-point energy, spin–orbit coupling, a Hubbard U or long-range dispersion forces. Here r²SCAN relaxes each crystal first and searches its magnetic orders. r²SCAN0 then relaxes it again on a coarser k-mesh, and its energy is corrected to the usual mesh by the change that r²SCAN shows between the two. In HSE06, where we tested it, that leaves an error of about 2 meV per atom in an insulator, and up to 20 in a metal. Where both functionals give a crystal no moments and a gap of over 0.15 eV, and r²SCAN shows that the coarser mesh displaces its structure, that is corrected in the same way."}, "values": {"volume_Å3_per_atom": 20.38, "density_g_per_cm3": 2.36, "formation_energy_eV_per_atom": -0.804, "band_gap_eV": 3.13, "least_direct_gap_eV": 5.29, "magnetic_order": "none"}, "structure": {"cell": {"a": 5.463}, "sites": [["Al", "4a", 0, 0, 0], ["P", "4c", 0.25, 0.25, 0.25]], "relaxed_in": "r²SCAN0", "starting_structure": "a measured one from the Crystallography Open Database", "before_relaxation": {"space_group": "F-43m", "cell": {"a": 5.451}, "sites": [["Al", "4a", 0, 0, 0], ["P", "4c", 0.25, 0.25, 0.25]]}}, "measured": ["Measured at an unlisted temperature: a = 5.451 Å (Wyckoff, Crystal Structures, volume 1, 1963; COD 9008831). That cell is probably in the old kX units, and so may be 0.2% too short. The relaxed volume is 0.7% larger."], "notes_on_the_results": {"notes": ["Relaxed AlP: space group F-43m, 2 atoms in the primitive cell, 20.38 Å³ per atom, 2.36 g/cm³", "Neighbours: Al has 4 P at 2.37 Å [AlP₄ tetrahedron]. P has 4 Al at 2.37 Å. The shortest Al–Al distance is 3.86 Å.", "Formation energy: −0.804 eV per atom, from fcc Al (space group Fm-3m) and black P (space group Cmce; measured enthalpies start from red P or else from white P, which lies higher).", "Magnetism: no moments.", "r²SCAN had relaxed the crystal to 20.56 Å³ per atom.", "Band gap (r²SCAN0): 3.13 eV, indirect, from Γ to X. The least direct gap is 5.29 eV, at Γ. On this structure r²SCAN's gap is 1.91 eV, and its least direct gap is 3.99 eV."]}, "run_times": {"this_calculation": ["The learned potential PET-MAD, first guess at the structure, which DFT may not use (2 atoms): 13 s on 4 vCPUs (AMD EPYC).", "r²SCAN single point, 4 runs (2 atoms): from 1 s (1,024 k-points) to 5 s (6×6×6 k-mesh, spin-polarised) on 4 vCPUs (Intel Xeon), summing to 9 s.", "r²SCAN relaxation (2 atoms, 6×6×6 k-mesh, 4 steps): 4 s on 4 vCPUs (Intel Xeon).", "r²SCAN0 relaxation (2 atoms, 5×5×5 k-mesh, 4 steps): 20 s on 16 vCPUs (Intel Xeon).", "r²SCAN single point with band energies, 4 runs (2 atoms, 6×6×6 k-mesh): from 1 s (bands at 11 k-points) to 3 s (bands at 27 k-points) on 4 vCPUs (Intel Xeon), summing to 7 s.", "r²SCAN0 single point with band energies (2 atoms, 6×6×6 k-mesh, bands at 2 k-points): 18 s on 16 vCPUs (Intel Xeon).", "Together these used 12 vCPU-minutes."]}}